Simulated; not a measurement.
{"film": "Ir", "face": "Ir(111)", "precursor": "Ir(EtCp)(chd)", "co_reactants": ["O2", "NH3"], "abbreviations": {"EtCpH": "1-ethylcyclopentadiene, C7H10", "EtCp": "ethylcyclopentadienyl, C7H9", "chd": "1,3-cyclohexadiene, C6H8", "C6H6": "benzene, C6H6"}, "about": "A calculated cycle of thermal atomic layer deposition (ALD), in growth on one face of the film itself, so it says nothing of nucleation on another material. Its values are calculated, and use a measurement only where they say so. The precursor and the process may never have been tried, and volatility wasn't calculated. * marks an adsorbed species, (g) a gas and (s) a solid. Formulas show which atoms are joined, and no multiple bonds.", "caveat": "In rev-vdW-DF2's tests of this slab with Cl, CO and an adatom, a finer k-mesh than the energies' moved an energy of adsorption by up to 0.02 eV (1.0%), a wider cell (where the site was the same) by 0.05 eV (2.3%), and more held layers by 0.06 eV (2.9%), where the percentages are of those energies' mean size.", "series": ["Thermal ALD on Ir(111) with O2 and then NH3, in which the metal's precursor changes", "Thermal ALD on Ir(111) from Ir(EtCp)(chd), in which the co-reactant changes", "Thermal ALD from Ir(EtCp)(chd) and O2 and then NH3, in which the film or its face changes"], "conditions": "Ir(EtCp)(chd) at 10 Pa for 2 s, then O2 at 100 Pa for 10 s, then NH3 at 100 Pa for 10 s, each followed by 5 s in vacuum.", "method": {"slab": "The slab was cut from the crystal at rev-vdW-DF2's lattice (a = 3.859 Å), and is 11.1 Å thick, with its lowest 67% of atoms held.", "dft": "Plane-wave PAW DFT in our DFT code. Each adsorbed fragment and each step was calculated alone on a slab about 11 to 14 Å wide. Learned potentials proposed poses and paths, and rev-vdW-DF2 gave the structures and the adsorbates' harmonic vibrations. r²SCAN+rVV10, optB88-vdW and RPBE are single points on those. optB88-vdW is close kin to rev-vdW-DF2, so their agreement shows little. RPBE has no dispersion, and can leave a molecule unbound on those structures, which acts as a false barrier to its landing, so its kinetics means little for bulky precursors.", "network": "The steps were listed by rule: the loss of each ligand, the scissions of small fragments, chosen transfers of H and of ligands, and the ways to volatile products. A step outside that list may be faster. A metal complex or silane that any of our cycles doses is taken only in the pose in which it lands, even where a step makes it on the face. Some have a form that is lower by 0.2 to about 2 eV, so such a step can be far too slow. A larger ligand breaks down only by the one or two routes that a rough search with the learned potential PET-MAD found easiest, and takes H in one order. That choice matters: for one Ru precursor, adding other cycles' carbon fragments cut the growth 7 to 600 times, and the precursor's own deposition thousands of times.", "rates": "Harmonic transition-state theory, on the adsorbates' own modes less a saddle's lowest, with those under 50 cm⁻¹ raised to that, and ideal gases with their full entropy. There's no tunnelling, and equivalent paths count once. Diffusion and a molecule's landing in its adsorbed state are assumed to have no barrier. An atom joins or leaves a solid, with no barrier, as a bare adatom. On a flat face a lone one usually lies well above the solid, so the last ligand may leave more easily at a real step or island. A metal atom can also do so with one of the face's O, as at a kink, and in a further run with one halogen. Either can give etching, which may or may not be real. Where DFT's layers of a compound film's own elements, or of Al or Zn, gather into islands, atoms also pass straight between those and the solids, which can speed etching as well as growth, though a step's values are a lone adatom's. Other atoms first have to leave theirs.", "simulation": "Our own mean-field rate equations, with 15 sites a nm² and nothing fitted to measurements, ran from the clean face for up to 100 cycles. Residues can go on building up for thousands, so even a growth that isn't marked as still changing may later fall, or stop. By-products never return, one with a metal, Si or B but no C or H leaves no faster than its vapour pressure in that functional allows (where it isn't also a reactant, and the calculated solids and 100 Pa of O2 can make it up; RPBE's is often many powers of ten above the others', and can give false etching), and the face keeps its structure. In a cycle, residues stay on top and block the face, and a solid that their chemical potentials favour is only noted. The precursor was also run by itself, on the steps that all its cycles on this face share, and once more with its metal's carbides, nitrides, oxides and phosphides free to grow and one atomic layer of the film within reach. Any carbon of its own can also become graphite, with no barrier, in a third such run, and in no other. In those three its own O, and its N except on a nitride, are crowded as its other fragments are. No other solid has a surface of its own, so the model can miss the growth of an oxide that ends a real window. The cycles ended sooner only where they repeated exactly, or were very slow to integrate. Any others are marked as still changing if their deposit varied by over 5% plus 0.005 atoms a nm² in the last 30, unless they swing. A swing's mean can depend on the time steps. Bare foreign adatoms that are under 1e-20 a site name no solid, unless the face also holds islands of them, or bare carbon chains.", "crowding": "A fragment's binding weakens as in DFT's layers of it, or of one with the same two or more atoms other than H, and steeply beyond the densest, which a small cell can make too sharp for a large ligand. Any other, and NH3, is raised by the layer's spreading pressure times its van der Waals footprint, and if it's volatile by at most its binding. Any attraction in DFT's layers is left out, unless single atoms gather into islands. A gas with a calculated vapour pressure counts as volatile above 1e-4 Pa, a sharp switch that can itself start or stop the growth. Only this cycle's own layers lend their curves, so another cycle on this face may crowd the same fragment differently. A molecule that may lie on top of the layer takes almost no room, so one that evaporates slowly can pile up past a layer. A metal complex's saddle is raised as its reactants are, and any other by the mean of its two sides. There are no hydrogen bonds between unlike species, so NH3 and H2O are hindered too much. In 5678 of our rev-vdW-DF2 calculations of a fragment or a saddle in a layer of another, made after this rule was chosen, the mean rise was 0.52 eV, and 0.80 eV by this rule, whose mean error was 0.50 eV (77% of the rises' mean size). 40% of those layers were of O, CO, Cl or F, and 75% on pure metals. A full layer can jam, since a step's products need their whole size in it, which can give a false lack of growth. Growth can be very sensitive to those sizes: making one residue 7% smaller cut one cycle's a hundredfold, and giving fragments that differ only in H their own sizes, in place of one, moved some onsets by over 200 K, in several functionals alike. The model also assumes that H crowds only H, that bare metal atoms crowd only each other, that a co-reactant's own O, N, halogen, Si, B, Al or Zn species crowd only each other (but for O beside a halide or oxide precursor), and that all the rest crowd each other. In DFT's layers those groups do crowd each other. The assumption stands in for a real layer's defects and for reactions on top of it, so the groups' amounts can add up to more than a real face holds. One further run has a single group. Where a layer was calculated in two cells, and its lone fragment binds more strongly in the wider one than in the narrower, that gain is left out, as is any smaller repulsion."}, "checks_against_measurements": ["This model missed our pass mark against published processes (70% of each outcome right, and temperatures within 50 K, better than guessing their median and 75% in order). So did an earlier version, whose cases guided its changes. It ran at its own doses, on flat faces, and is fitted to no case, but wasn't built blind to any. Growth counted, self-limited or not, at any temperature that the paper tried, unless one foreign solid stayed favoured. The figures are rev-vdW-DF2's. Its new cases are too few for a pass. Of 6 processes that grew the metal, it grew it in 3, but all of those are just old cases with one more dose. In 6 that grew an oxide or a nitride, it grew no metal, but nothing else either. For 7 precursors, its temperatures of decomposition were a mean 219 K from the published ones (42% of the absolute temperature; +162 K with its sign), or 120 K (23%; +40 K) if their carbon can become graphite, against 85 K for guessing their median. Many of the published ones are only upper bounds, and one is disputed. On the old cases, which are no test of the changes, it grew the metal in 19 of the 24 that did (RPBE in 4, and rev-vdW-DF2 in 2 if every adsorbate crowds every other), and wrongly in 3 of the 11 that didn't. It was off by 78 K (16%; +58 K) in 18 lowest reported temperatures of growth, against 47 K for guessing, and by 267 K (50%; +255 K) in 8 of decomposition, or 126 K (24%; +37 K) with graphite, against 86 K. Temperatures outside 50 to 650 °C count as those ends, and without graphite 9 of the 15 precursors didn't decompose below 650 °C. Most of the processes that grew the metal burn the ligands of Ru, Rh or Ir, and none confirms the model's growth from a chloride, or of a silicide or an aluminide.", "Against the tabulated enthalpies of 26 whole reactions of 12 precursors (halides, carbonyls and RuO₄), for each molecule of precursor, the mean absolute error was 1.57 eV (47% of the mean size) in rev-vdW-DF2, 1.59 (47%) in r²SCAN+rVV10, 1.94 (57%) in optB88-vdW and 1.76 (52%) in RPBE. Every one was too far uphill in every method, so the methods' spread doesn't show this error. VASP repeated three of them in all but RPBE, and was a further 0.05 to 0.36 eV uphill (2% to 13% of the error). In rev-vdW-DF2, 93 differences between them of over 0.3 eV (5.1 on average) were 15% off, and 95% had the right sign. So rev-vdW-DF2 missed our pass mark (0.5 eV and 15%). For 3 that burn two precursors' ligands, the mean absolute error was 5.53 eV (8.9% of the mean size) in rev-vdW-DF2, 4.46 (7.1%) in r²SCAN+rVV10, 5.67 (9.1%) in optB88-vdW and 4.88 (7.8%) in RPBE. So rev-vdW-DF2 missed our pass mark (the same).", "Against 15 barriers of small molecules on Ru, Rh, Ir and NiAl, derived from measurements (three are those of functionals that match molecular beams, one of them RPBE), the mean absolute error was 0.41 eV (46% of the mean size) in rev-vdW-DF2, 0.50 (55%) in r²SCAN+rVV10, 0.35 (39%) in optB88-vdW and 0.16 (18%) in RPBE. On average rev-vdW-DF2 put the 7 from the gas 0.56 eV (77%) too low, the 5 splittings on the surface 0.29 eV (31%) too low and the 3 recombinations 0.28 eV (22%) too high. In rev-vdW-DF2, 29 differences between them of over 0.2 eV (0.87 on average) were 58% off, and 86% had the right sign. So rev-vdW-DF2 missed our pass mark (0.2 eV and 25%, with differences under 50% off and 85% right in sign). RPBE met it. Trends between faces are barely tested. No measured case had a halogen, a precursor or a large ligand, or was on Mo or a silicide.", "Against 9 binding energies of H, O and small molecules on Ru, Rh and Ir, derived from measurements, the mean absolute error was 0.33 eV (29% of the mean size) in rev-vdW-DF2, 0.49 (43%) in r²SCAN+rVV10, 0.33 (29%) in optB88-vdW and 0.29 (25%) in RPBE. In rev-vdW-DF2, all of them were too strong. RPBE's error is mostly that of NH₃ and two alkanes, which it binds too weakly or not at all. In rev-vdW-DF2, 7 differences between them of over 0.2 eV (0.61 on average) were 25% off, and 100% had the right sign. So rev-vdW-DF2 missed our pass mark (0.2 eV and 25%, with differences under 50% off and 85% right in sign). Trends between faces are barely tested. No measured case had a halogen, a precursor or a large ligand, or was on Mo or a compound."], "this_network": {"fragments": 129, "steps": {"with a saddle": 224, "with no saddle on their lowest proposed path": 1, "with an estimated top": 6, "left out for want of a value": 1}, "layers": 18, "left_out": ["CH3CH* + O* → CH3C* + OH*"]}, "how_steps_are_given": "Each functional's list is the reaction energy and the barrier (electronic, in eV), and log10 of the rate constant per second at 200, 300 and 400 °C. All are for the bare face, and count from reactants that lie apart, so crowding changes them. A rate is the constant times each reactant's coverage, and a landing's is for one site at its dose's pressure. The bonds and the prefactor are rev-vdW-DF2's, and the prefactor goes with the electronic barrier at 300 °C. The lists of fastest steps rank only scissions, chosen transfers and desorption, and not additions or most other reverse steps, which may be faster.", "cycle": {"simulation": "rev-vdW-DF2's at 325 °C", "outcome": "self-limited growth", "its last cycle's balance for each Ir atom, to two figures, without traces but with side reactions, which an endless supply of gas can make huge": "1.1 Ir(EtCp)(chd)(g) + 18 O2(g) + 6.3 NH3(g) → Ir(s) + 0.09 IrO3(g) + 0.17 C6H6(g) + 12 CO2(g) + 0.87 HCN(g) + 8.4 H2(g) + 2 N2(g) + 1.4 NO(g) + 9.3 H2O(g)", "route": "One closed route along that cycle's net flows, for one unit of Ir. Others run beside it, so its net reaction needn't be the balance. On balance this route takes up no NH3.", "net": {"reaction": "Ir(EtCp)(chd)(g) + 29/2 O2(g) → Ir(s) + 13 CO2(g) + 11/2 H2(g) + 3 H2O(g)", "electronic energy, and free energy at 200, 300 and 400 °C with each gas at 1 bar, in eV": {"rev-vdW-DF2": [-58.74, -62.71, -63.41, -64.13], "r²SCAN+rVV10": [-57.71, -61.68, -62.38, -63.1], "optB88-vdW": [-59.02, -62.99, -63.69, -64.41], "RPBE": [-58.09, -62.06, -62.75, -63.48]}, "agreement": "The functionals agree on the sign at 300 °C, where they differ by up to 1.31 eV, or 2% of its mean size.", "by_other_methods": {"about": "Enthalpy at 298 K, partly from measurement. The gases and the solid's free atoms are in each method, in Gaussians, with rev-vdW-DF2's vibrations. The atoms condense by their elements' measured enthalpies of sublimation (CRC Handbook, 2000), and a compound forms from its elements in rev-vdW-DF2. It has no spin–orbit coupling, whose lowering of a heavy atom would put deposition further downhill. No rate or simulation uses it. Against the tabulated enthalpies of 12 reductions of gaseous halides and oxides by H₂, the mean absolute error was 0.46 eV (20% of the mean size) in ωB97M-V, 0.55 (23%) in ωB97M(2) and 0.35 (15%) in CCSD(T). So ωB97M-V missed our pass mark (0.5 eV and 15%). On the 26 reactions by which the slabs' methods were checked, the mean absolute error was 0.72 eV (21% of the mean size) in ωB97M-V, 0.85 (25%) in ωB97M(2) and 0.32 (9.4%) in CCSD(T). On the 3 that burn ligands, the mean absolute error was 1.68 eV (2.7% of the mean size) in ωB97M-V, 1.68 (2.7%) in ωB97M(2) and 0.32 (2.1%) in CCSD(T) (on the 1 that gave a value). No scored case had Rh or Ir.", "enthalpy_at_25_°C_eV": {"CCSD(T)": -61.96, "ωB97M-V": -60.98, "ωB97M(2)": -60.65}}}, "doses": [{"dose": "Ir(EtCp)(chd)", "sum": "Ir(EtCp)(chd)(g) → Ir(s) + CCHCHC(C)CHC* + CCHCHCHC* + 11/2 H2(g) + C*", "steps": [{"step": "Ir(EtCp)(chd)(g) → Ir(EtCp)(chd)*", "rev-vdW-DF2": [-1.29, 0.0, 3.6, 3.6, 3.5], "r²SCAN+rVV10": [-1.71, 0.0, 3.6, 3.6, 3.5], "optB88-vdW": [-1.39, 0.0, 3.6, 3.6, 3.5], "RPBE": [0.55, 0.55, -7.9, -6.9, -6.1]}, {"step": "Ir(EtCp)(chd)* → Ir(chd)* + (EtCp)*", "note": "Its top is the highest of several saddles.", "rev-vdW-DF2": [-2.9, 0.42, 9.3, 9.9, 10.4], "r²SCAN+rVV10": [-3.12, 0.38, 9.8, 10.3, 10.7], "optB88-vdW": [-2.75, 0.55, 8.0, 8.8, 9.4], "RPBE": [-2.21, 1.06, 2.5, 4.3, 5.6], "bonds_at_the_saddle": "Ir–C 2.13 Å", "log10_prefactor": 13.6}, {"step": "Ir(chd)* → Ir(cyclo[CH2CHCHCHCHCH])* + H*", "rev-vdW-DF2": [-0.08, 0.57, 8.1, 8.8, 9.4], "r²SCAN+rVV10": [-0.14, 0.59, 7.8, 8.7, 9.2], "optB88-vdW": [-0.04, 0.58, 8.0, 8.8, 9.3], "RPBE": [0.04, 0.87, 4.9, 6.2, 7.2], "bonds_at_the_saddle": "C–H 1.53 Å", "log10_prefactor": 13.9}, {"step": "(EtCp)* → cyclo[C(CHCH3)CHCHCHCH]* + H*", "rev-vdW-DF2": [-0.56, 0.42, 9.7, 10.3, 10.8], "r²SCAN+rVV10": [-0.69, 0.35, 10.5, 10.9, 11.3], "optB88-vdW": [-0.5, 0.51, 8.7, 9.5, 10.0], "RPBE": [-0.36, 0.56, 8.2, 9.0, 9.7], "bonds_at_the_saddle": "C–H 1.39 Å", "log10_prefactor": 14.0}, {"step": "Ir(cyclo[CH2CHCHCHCHCH])* → Ir* + cyclo[CH2CHCHCHCHCH]*", "rev-vdW-DF2": [0.1, 0.68, 4.5, 5.6, 6.4], "r²SCAN+rVV10": [0.0, 0.62, 5.2, 6.2, 6.9], "optB88-vdW": [0.19, 0.78, 3.5, 4.8, 5.7], "RPBE": [0.91, 1.55, -4.7, -2.0, -0.1], "bonds_at_the_saddle": "Ir–C 2.31 Å", "log10_prefactor": 11.6}, {"step": "cyclo[C(CHCH3)CHCHCHCH]* → cyclo[C(CHCH2)CHCHCHCH]* + H*", "rev-vdW-DF2": [-0.11, 0.69, 6.5, 7.6, 8.4], "r²SCAN+rVV10": [-0.17, 0.67, 6.8, 7.9, 8.6], "optB88-vdW": [-0.03, 0.81, 5.4, 6.7, 7.6], "RPBE": [0.09, 0.87, 4.6, 6.1, 7.1], "bonds_at_the_saddle": "C–H 1.48 Å", "log10_prefactor": 13.7}, {"step": "cyclo[C(CHCH2)CHCHCHCH]* → cyclo[C(CHCH)CHCHCHCH]* + H*", "rev-vdW-DF2": [0.07, 0.71, 6.8, 8.0, 8.8], "r²SCAN+rVV10": [-0.05, 0.63, 7.7, 8.7, 9.4], "optB88-vdW": [0.15, 0.82, 5.6, 7.0, 7.9], "RPBE": [0.12, 0.77, 6.1, 7.4, 8.3], "bonds_at_the_saddle": "C–H 1.47 Å", "log10_prefactor": 14.2}, {"step": "cyclo[C(CHCH)CHCHCHCH]* → cyclo[C(CHC)CHCHCHCH]* + H*", "rev-vdW-DF2": [0.06, 0.56, 8.6, 9.4, 10.0], "r²SCAN+rVV10": [0.03, 0.53, 8.9, 9.7, 10.3], "optB88-vdW": [0.1, 0.62, 8.0, 8.9, 9.6], "RPBE": [0.09, 0.58, 8.3, 9.2, 9.8], "bonds_at_the_saddle": "C–H 1.54 Å", "log10_prefactor": 14.3}, {"step": "cyclo[C(CHC)CHCHCHCH]* → cyclo[C(CHC)CCHCHCH]* + H*", "rev-vdW-DF2": [0.53, 1.11, 2.8, 4.6, 5.9], "r²SCAN+rVV10": [0.48, 1.11, 2.7, 4.6, 5.9], "optB88-vdW": [0.61, 1.22, 1.5, 3.6, 5.0], "RPBE": [0.58, 1.19, 1.9, 3.9, 5.3], "bonds_at_the_saddle": "C–H 1.56 Å", "log10_prefactor": 14.3}, {"step": "cyclo[CH2CHCHCHCHCH]* → C6H6* + H*", "rev-vdW-DF2": [-0.47, 0.44, 9.3, 9.9, 10.4], "r²SCAN+rVV10": [-0.54, 0.41, 9.6, 10.2, 10.6], "optB88-vdW": [-0.41, 0.54, 8.2, 9.0, 9.6], "RPBE": [-0.35, 0.55, 8.1, 9.0, 9.6], "bonds_at_the_saddle": "C–H 1.50 Å", "log10_prefactor": 13.8}, {"step": "cyclo[C(CHC)CCHCHCH]* → cyclo[C(CHC)CCCHCH]* + H*", "rev-vdW-DF2": [0.47, 1.09, 3.6, 5.5, 6.9], "r²SCAN+rVV10": [0.55, 1.16, 3.0, 5.0, 6.4], "optB88-vdW": [0.32, 1.01, 4.5, 6.3, 7.5], "RPBE": [0.08, 0.84, 6.3, 7.8, 8.8], "bonds_at_the_saddle": "C–H 1.49 Å", "log10_prefactor": 15.2}, {"step": "C6H6* → cyclo[CCHCHCHCHCH]* + H*", "rev-vdW-DF2": [0.56, 1.2, 2.2, 4.2, 5.7], "r²SCAN+rVV10": [0.47, 1.16, 2.6, 4.5, 5.9], "optB88-vdW": [0.62, 1.29, 1.2, 3.4, 4.9], "RPBE": [0.6, 1.26, 1.6, 3.7, 5.2], "bonds_at_the_saddle": "C–H 1.58 Å", "log10_prefactor": 14.7}, {"step": "cyclo[C(CHC)CCCHCH]* → CCHCHC(C)CHC*", "note": "Its top is the highest of several saddles.", "rev-vdW-DF2": [-0.96, 0.18, 11.5, 11.8, 12.0], "r²SCAN+rVV10": [-1.16, 0.16, 11.7, 11.9, 12.1], "optB88-vdW": [-0.8, 0.26, 10.6, 11.0, 11.3], "RPBE": [-0.69, 0.26, 10.6, 11.0, 11.3], "bonds_at_the_saddle": "C–C 1.81 Å", "log10_prefactor": 13.3}, {"step": "cyclo[CCHCHCHCHCH]* → cyclo[CCCHCHCHCH]* + H*", "rev-vdW-DF2": [0.26, 1.01, 3.8, 5.6, 6.9], "r²SCAN+rVV10": [0.37, 1.17, 2.1, 4.2, 5.7], "optB88-vdW": [0.09, 0.84, 5.6, 7.1, 8.1], "RPBE": [-0.25, 0.51, 9.1, 10.0, 10.7], "bonds_at_the_saddle": "C–H 1.23 Å", "log10_prefactor": 14.5}, {"step": "cyclo[CCCHCHCHCH]* → CCHCHCHCHC*", "rev-vdW-DF2": [-0.6, 1.0, 3.3, 5.1, 6.3], "r²SCAN+rVV10": [-0.85, 1.04, 2.9, 4.7, 6.0], "optB88-vdW": [-0.36, 1.08, 2.5, 4.4, 5.7], "RPBE": [-0.09, 1.03, 3.0, 4.8, 6.1], "bonds_at_the_saddle": "C–C 1.85 Å", "log10_prefactor": 13.9}, {"step": "CCHCHCHCHC* → CCHCHCHCC* + H*", "rev-vdW-DF2": [0.47, 1.58, -1.3, 1.4, 3.4], "r²SCAN+rVV10": [0.55, 1.74, -3.0, 0.0, 2.2], "optB88-vdW": [0.34, 1.5, -0.5, 2.1, 4.0], "RPBE": [0.12, 1.29, 1.7, 4.0, 5.5], "bonds_at_the_saddle": "C–H 1.41 Å", "log10_prefactor": 15.3}, {"step": "CCHCHCHCC* → CCHCHCHC* + C*", "rev-vdW-DF2": [-0.56, 0.9, 4.0, 5.6, 6.7], "r²SCAN+rVV10": [-0.75, 0.92, 3.8, 5.4, 6.6], "optB88-vdW": [-0.4, 1.0, 3.0, 4.8, 6.0], "RPBE": [-0.23, 1.04, 2.5, 4.4, 5.7], "bonds_at_the_saddle": "C–C 1.92 Å", "log10_prefactor": 13.5}, {"step": "2 H* → H2*", "times": "11/2", "rev-vdW-DF2": [0.96, 1.01, 4.0, 6.0, 7.3], "r²SCAN+rVV10": [1.18, 1.19, 2.2, 4.4, 6.0], "optB88-vdW": [0.88, 0.95, 4.7, 6.5, 7.8], "RPBE": [0.77, 0.93, 4.9, 6.7, 7.9], "bonds_at_the_saddle": "H–H 0.76 Å", "log10_prefactor": 14.9}, {"step": "H2* → H2(g)", "times": "11/2", "rev-vdW-DF2": [0.05, 0.05, 11.1, 11.0, 11.0], "r²SCAN+rVV10": [0.06, 0.06, 11.0, 10.9, 10.9], "optB88-vdW": [0.06, 0.06, 11.0, 10.9, 10.9], "RPBE": [-0.02, 0.0, 11.8, 11.6, 11.5], "log10_prefactor": 11.4}, {"step": "Ir* → Ir(s)", "reaction_energy_eV": {"rev-vdW-DF2": -1.83, "r²SCAN+rVV10": -1.93, "optB88-vdW": -1.73, "RPBE": -1.72}}]}, {"dose": "O2", "sum": "CCHCHC(C)CHC* + CCHCHCHC* + 29/2 O2(g) + C* → 13 CO2(g) + 3 H2O(g)", "steps": [{"step": "CCHCHC(C)CHC* → CCHCHCCHC* + C*", "rev-vdW-DF2": [0.07, 1.46, -2.2, 0.4, 2.3], "r²SCAN+rVV10": [-0.01, 1.42, -1.8, 0.8, 2.6], "optB88-vdW": [0.04, 1.51, -2.7, 0.1, 2.0], "RPBE": [0.05, 1.61, -3.8, -0.9, 1.2], "bonds_at_the_saddle": "C–C 2.71 Å", "log10_prefactor": 13.3}, {"step": "CCHCHCCHC* → CHCCHCHC* + C*", "rev-vdW-DF2": [0.17, 1.29, -0.2, 2.1, 3.8], "r²SCAN+rVV10": [0.1, 1.31, -0.5, 1.9, 3.6], "optB88-vdW": [0.2, 1.27, -0.1, 2.2, 3.9], "RPBE": [0.21, 1.31, -0.4, 1.9, 3.6], "bonds_at_the_saddle": "C–C 2.23 Å", "log10_prefactor": 13.4}, {"step": "CHCCHCHC* → CCHCHC* + CH*", "note": "Its lowest proposed path had no saddle. Any further barrier is the height of a pose on that path over the lowest one.", "rev-vdW-DF2": [-0.46, 3.3, 4.9, 6.1], "r²SCAN+rVV10": [-0.66, 0.95, 3.2, 4.9, 6.1], "optB88-vdW": [-0.28, 0.99, 2.8, 4.5, 5.8], "RPBE": [-0.27, 0.98, 2.9, 4.6, 5.8], "log10_prefactor": 13.2}, {"step": "CCHCHC* → CHCHC* + C*", "rev-vdW-DF2": [0.53, 1.65, -3.9, -0.9, 1.2], "r²SCAN+rVV10": [0.42, 1.69, -4.3, -1.3, 0.9], "optB88-vdW": [0.54, 1.65, -4.0, -0.9, 1.2], "RPBE": [0.57, 1.69, -4.3, -1.2, 0.9], "bonds_at_the_saddle": "C–C 2.13 Å", "log10_prefactor": 13.6}, {"step": "O2(g) → O2*", "times": "29/2", "rev-vdW-DF2": [-1.59, 0.0, 5.2, 5.1, 5.1], "r²SCAN+rVV10": [-1.55, 0.0, 5.2, 5.1, 5.1], "optB88-vdW": [-1.61, 0.0, 5.2, 5.1, 5.1], "RPBE": [-0.87, 0.0, 5.2, 5.1, 5.1]}, {"step": "O2* → 2 O*", "times": "29/2", "rev-vdW-DF2": [-2.37, 0.13, 11.9, 12.1, 12.3], "r²SCAN+rVV10": [-2.57, 0.22, 10.9, 11.3, 11.6], "optB88-vdW": [-2.37, 0.1, 12.2, 12.4, 12.5], "RPBE": [-2.16, 0.13, 11.8, 12.1, 12.2], "bonds_at_the_saddle": "O–O 1.68 Å", "log10_prefactor": 13.2}, {"step": "CCHCHCHC* + O* → CCHCH(O)CHC*", "rev-vdW-DF2": [0.71, 1.25, -1.2, 1.1, 2.8], "r²SCAN+rVV10": [0.72, 1.4, -2.8, -0.2, 1.6], "optB88-vdW": [0.77, 1.26, -1.2, 1.1, 2.7], "RPBE": [0.76, 1.26, -1.3, 1.0, 2.7], "bonds_at_the_saddle": "C–O 2.01 Å", "log10_prefactor": 12.1}, {"step": "CCHCH(O)CHC* → CCHCHO* + CHC*", "rev-vdW-DF2": [0.11, 0.87, 5.2, 6.7, 7.8], "r²SCAN+rVV10": [0.01, 0.9, 4.9, 6.5, 7.6], "optB88-vdW": [0.09, 0.84, 5.5, 7.0, 8.0], "RPBE": [-0.01, 0.87, 5.2, 6.8, 7.9], "bonds_at_the_saddle": "C–C 2.26 Å", "log10_prefactor": 14.4}, {"step": "CCHCHO* → CCHCO* + H*", "times": "2", "rev-vdW-DF2": [-0.08, 0.65, 7.9, 8.9, 9.6], "r²SCAN+rVV10": [-0.07, 0.68, 7.5, 8.5, 9.3], "optB88-vdW": [-0.04, 0.71, 7.1, 8.3, 9.1], "RPBE": [-0.16, 0.56, 8.8, 9.6, 10.2], "bonds_at_the_saddle": "C–H 1.46 Å", "log10_prefactor": 14.5}, {"step": "CCHCO* → CHC* + CO*", "times": "2", "rev-vdW-DF2": [-0.43, 0.69, 6.9, 8.1, 8.9], "r²SCAN+rVV10": [-0.61, 0.68, 7.0, 8.2, 9.0], "optB88-vdW": [-0.43, 0.67, 7.1, 8.3, 9.1], "RPBE": [-0.52, 0.69, 6.9, 8.2, 9.0], "bonds_at_the_saddle": "C–C 2.06 Å", "log10_prefactor": 14.2}, {"step": "CHCHC* + O* → CCHCHO*", "rev-vdW-DF2": [-0.27, 1.24, 0.0, 2.3, 3.9], "r²SCAN+rVV10": [-0.21, 1.4, -1.7, 0.9, 2.7], "optB88-vdW": [-0.34, 1.2, 0.5, 2.7, 4.2], "RPBE": [-0.44, 1.25, 0.0, 2.3, 3.9], "bonds_at_the_saddle": "C–O 2.19 Å", "log10_prefactor": 13.2}, {"step": "CHC* + O* → CHCO*", "times": "3", "rev-vdW-DF2": [-0.66, 1.32, -1.1, 1.3, 3.0], "r²SCAN+rVV10": [-0.48, 1.48, -2.9, -0.1, 1.8], "optB88-vdW": [-0.74, 1.29, -0.9, 1.5, 3.2], "RPBE": [-0.95, 1.3, -1.0, 1.5, 3.1], "bonds_at_the_saddle": "C–O 2.00 Å", "log10_prefactor": 12.9}, {"step": "CHCO* → CO* + CH*", "times": "3", "rev-vdW-DF2": [-1.31, 0.41, 9.4, 10.1, 10.6], "r²SCAN+rVV10": [-1.49, 0.37, 9.9, 10.5, 10.9], "optB88-vdW": [-1.3, 0.44, 9.2, 9.9, 10.4], "RPBE": [-1.37, 0.39, 9.6, 10.3, 10.8], "bonds_at_the_saddle": "C–C 1.66 Å", "log10_prefactor": 13.7}, {"step": "CH* → C* + H*", "times": "4", "rev-vdW-DF2": [0.47, 1.1, 2.6, 4.5, 5.8], "r²SCAN+rVV10": [0.37, 1.05, 3.2, 4.9, 6.2], "optB88-vdW": [0.5, 1.17, 1.9, 3.9, 5.3], "RPBE": [0.54, 1.17, 1.9, 3.9, 5.3], "bonds_at_the_saddle": "C–H 1.53 Å", "log10_prefactor": 14.2}, {"step": "C* + O* → CO*", "times": "8", "rev-vdW-DF2": [-1.25, 1.87, -6.5, -3.0, -0.6], "r²SCAN+rVV10": [-1.18, 2.06, -8.5, -4.7, -2.0], "optB88-vdW": [-1.36, 1.87, -6.5, -3.0, -0.6], "RPBE": [-1.66, 1.83, -6.0, -2.6, -0.3], "bonds_at_the_saddle": "C–O 1.82 Å", "log10_prefactor": 13.4}, {"step": "CO* + O* → CO2*", "times": "13", "rev-vdW-DF2": [0.8, 1.28, -0.9, 1.5, 3.2], "r²SCAN+rVV10": [0.99, 1.42, -2.3, 0.4, 2.2], "optB88-vdW": [0.75, 1.3, -1.0, 1.4, 3.0], "RPBE": [0.36, 1.35, -1.5, 1.0, 2.7], "bonds_at_the_saddle": "O–C 1.76 Å", "log10_prefactor": 12.8}, {"step": "CO2* → CO2(g)", "times": "13", "rev-vdW-DF2": [0.17, 0.17, 12.3, 12.5, 12.6], "r²SCAN+rVV10": [0.26, 0.26, 11.4, 11.7, 11.9], "optB88-vdW": [0.22, 0.22, 11.8, 12.0, 12.2], "RPBE": [-0.1, 0.0, 13.0, 13.1, 13.1], "log10_prefactor": 14.0}, {"step": "H* + O* → OH*", "times": "6", "rev-vdW-DF2": [0.26, 1.18, 1.0, 3.1, 4.6], "r²SCAN+rVV10": [0.29, 1.33, -0.6, 1.8, 3.5], "optB88-vdW": [0.25, 1.21, 0.7, 2.9, 4.4], "RPBE": [0.2, 1.17, 1.1, 3.2, 4.7], "bonds_at_the_saddle": "O–H 1.43 Å", "log10_prefactor": 13.5}, {"step": "2 OH* → H2O* + O*", "times": "3", "rev-vdW-DF2": [-0.49, 0.0, 13.0, 13.1, 13.1], "r²SCAN+rVV10": [-0.47, 0.0, 13.0, 13.1, 13.1], "optB88-vdW": [-0.48, 0.0, 13.0, 13.1, 13.1], "RPBE": [-0.58, 0.0, 13.0, 13.1, 13.1], "bonds_at_the_saddle": "O–H 1.23 Å, H–O 1.20 Å", "log10_prefactor": 13.1}, {"step": "H2O* → H2O(g)", "times": "3", "rev-vdW-DF2": [0.53, 0.53, 10.0, 10.8, 11.3], "r²SCAN+rVV10": [0.7, 0.7, 8.2, 9.3, 10.1], "optB88-vdW": [0.52, 0.52, 10.1, 10.9, 11.4], "RPBE": [0.08, 0.08, 13.0, 13.1, 13.1], "log10_prefactor": 15.5}]}]}, "competing_reactions": {"fastest_steps_of_each_reactant_and_ligand": {"Ir(EtCp)(chd)*": [{"step": "Ir(EtCp)(chd)* → Ir(chd)* + (EtCp)*", "values": "as above"}, {"step": "Ir(EtCp)(chd)* → Ir(cyclo[CH2CHCHCHCHCH])(EtCp)* + H*", "rev-vdW-DF2": [-2.67, 0.52, 8.6, 9.6, 10.2], "r²SCAN+rVV10": [-2.94, 0.67, 7.0, 8.2, 9.1], "optB88-vdW": [-2.51, 0.51, 8.7, 9.6, 10.2], "RPBE": [-1.53, 0.06, 13.0, 13.1, 13.1], "bonds_at_the_saddle": "C–H 1.61 Å", "log10_prefactor": 14.1}, {"step": "Ir(EtCp)(chd)* → Ir(cyclo[C(CHCH3)CHCHCHCH])(chd)* + H*", "rev-vdW-DF2": [-2.99, 0.61, 8.1, 9.1, 9.9], "r²SCAN+rVV10": [-3.33, 0.62, 7.9, 9.0, 9.8], "optB88-vdW": [-2.77, 0.73, 6.8, 8.0, 9.0], "RPBE": [-1.42, 0.77, 6.4, 7.7, 8.7], "bonds_at_the_saddle": "C–H 1.44 Å", "log10_prefactor": 14.5}, {"step": "Ir(EtCp)(chd)* → Ir(EtCp)(chd)(g)", "rev-vdW-DF2": [1.29, 1.29, 5.0, 7.3, 9.0], "r²SCAN+rVV10": [1.71, 1.71, 0.5, 3.6, 5.8], "optB88-vdW": [1.39, 1.39, 3.9, 6.4, 8.2], "RPBE": [-0.55, 0.0, 13.0, 13.1, 13.1], "log10_prefactor": 18.7}], "O2*": [{"step": "O2* → 2 O*", "values": "as above"}, {"step": "O2* → O2(g)", "rev-vdW-DF2": [1.59, 1.59, 0.3, 3.2, 5.1], "r²SCAN+rVV10": [1.55, 1.55, 0.8, 3.6, 5.5], "optB88-vdW": [1.61, 1.61, 0.2, 3.0, 5.0], "RPBE": [0.87, 0.87, 8.0, 9.5, 10.5], "log10_prefactor": 17.2}], "NH3*": [{"step": "NH3* → NH3(g)", "rev-vdW-DF2": [1.3, 1.3, 2.8, 4.9, 6.5], "r²SCAN+rVV10": [1.48, 1.48, 0.9, 3.4, 5.2], "optB88-vdW": [1.28, 1.28, 3.1, 5.2, 6.7], "RPBE": [0.74, 0.74, 8.8, 9.9, 10.7], "log10_prefactor": 16.4}, {"step": "NH3* + O* → NH2* + OH*", "rev-vdW-DF2": [0.56, 1.03, 2.9, 4.5, 5.7], "r²SCAN+rVV10": [0.54, 1.13, 1.8, 3.6, 4.9], "optB88-vdW": [0.59, 1.02, 3.0, 4.6, 5.8], "RPBE": [0.64, 0.96, 3.6, 5.1, 6.2], "bonds_at_the_saddle": "N–H 1.41 Å, H–O 1.12 Å", "log10_prefactor": 13.6}, {"step": "NH3* + NH* → 2 NH2*", "rev-vdW-DF2": [0.52, 1.02, 2.5, 4.2, 5.4], "r²SCAN+rVV10": [0.5, 1.08, 2.0, 3.7, 5.0], "optB88-vdW": [0.53, 1.02, 2.5, 4.2, 5.4], "RPBE": [0.59, 1.04, 2.4, 4.1, 5.3], "bonds_at_the_saddle": "N–H 1.23 Å, H–N 1.35 Å", "log10_prefactor": 13.2}, {"step": "NH3* → NH2* + H*", "rev-vdW-DF2": [0.3, 1.32, 0.7, 2.7, 4.2], "r²SCAN+rVV10": [0.25, 1.41, -0.3, 2.0, 3.6], "optB88-vdW": [0.33, 1.33, 0.5, 2.6, 4.1], "RPBE": [0.44, 1.38, 0.0, 2.2, 3.8], "bonds_at_the_saddle": "N–H 1.66 Å", "log10_prefactor": 14.3}], "(EtCp)*": [{"step": "(EtCp)* → cyclo[C(CHCH3)CHCHCHCH]* + H*", "values": "as above"}, {"step": "(EtCp)* + O* → cyclo[C(CHCH3)CHCHCHCH]* + OH*", "rev-vdW-DF2": [-0.3, 1.06, 3.0, 4.8, 6.0], "r²SCAN+rVV10": [-0.4, 1.13, 2.3, 4.2, 5.5], "optB88-vdW": [-0.25, 1.07, 3.0, 4.7, 6.0], "RPBE": [-0.16, 1.02, 3.4, 5.1, 6.3], "bonds_at_the_saddle": "C–H 1.43 Å, H–O 1.15 Å", "log10_prefactor": 14.1}], "chd*": [{"step": "chd* → cyclo[CH2CHCHCHCHCH]* + H*", "rev-vdW-DF2": [-0.48, 0.44, 9.2, 9.8, 10.3], "r²SCAN+rVV10": [-0.6, 0.4, 9.6, 10.2, 10.6], "optB88-vdW": [-0.42, 0.53, 8.2, 9.0, 9.6], "RPBE": [-0.35, 0.56, 7.9, 8.8, 9.4], "bonds_at_the_saddle": "C–H 1.48 Å", "log10_prefactor": 13.7}, {"step": "chd* → chd(g)", "rev-vdW-DF2": [2.53, 2.53, -7.9, -3.2, 0.0], "r²SCAN+rVV10": [2.96, 2.96, -12.5, -7.0, -3.3], "optB88-vdW": [2.38, 2.38, -6.3, -1.9, 1.1], "RPBE": [0.81, 0.81, 10.5, 11.9, 12.9], "log10_prefactor": 19.0}]}, "the_precursor_alone": {"about": "One dose and purge of the precursor on the clean face at 400 °C, in rev-vdW-DF2's simulation.", "gases_given_off_less_taken_up_per_nm2": {"H2(g)": 7.2, "Ir(EtCp)(chd)(g)": -1.4, "C6H6(g)": 0.3}, "left_on_each_nm2": {"CCHCHC(C)CHC*": 1.3, "CCHCHCHC*": 1.1, "CCHCHC*": 0.45, "C*": 0.38}, "one_of_its_routes": "Ir(EtCp)(chd)(g) → Ir(s) + C6H6(g) + CCHCHC(C)CHC* + 4 H2(g)", "steps": [{"step": "Ir(EtCp)(chd)(g) → Ir(EtCp)(chd)*", "values": "as above"}, {"step": "Ir(EtCp)(chd)* → Ir(chd)* + (EtCp)*", "values": "as above"}, {"step": "Ir(chd)* → Ir(cyclo[CH2CHCHCHCHCH])* + H*", "values": "as above"}, {"step": "(EtCp)* → cyclo[C(CHCH3)CHCHCHCH]* + H*", "values": "as above"}, {"step": "Ir(cyclo[CH2CHCHCHCHCH])* → Ir* + cyclo[CH2CHCHCHCHCH]*", "values": "as above"}, {"step": "cyclo[C(CHCH3)CHCHCHCH]* → cyclo[C(CHCH2)CHCHCHCH]* + H*", "values": "as above"}, {"step": "cyclo[C(CHCH2)CHCHCHCH]* → cyclo[C(CHCH)CHCHCHCH]* + H*", "values": "as above"}, {"step": "cyclo[C(CHCH)CHCHCHCH]* → cyclo[C(CHC)CHCHCHCH]* + H*", "values": "as above"}, {"step": "cyclo[C(CHC)CHCHCHCH]* → cyclo[C(CHC)CCHCHCH]* + H*", "values": "as above"}, {"step": "cyclo[CH2CHCHCHCHCH]* → C6H6* + H*", "values": "as above"}, {"step": "cyclo[C(CHC)CCHCHCH]* → cyclo[C(CHC)CCCHCH]* + H*", "values": "as above"}, {"step": "cyclo[C(CHC)CCCHCH]* → CCHCHC(C)CHC*", "values": "as above"}, {"step": "C6H6* → C6H6(g)", "rev-vdW-DF2": [2.29, 2.29, -6.0, -1.8, 1.1], "r²SCAN+rVV10": [2.73, 2.73, -10.8, -5.8, -2.3], "optB88-vdW": [2.04, 2.04, -3.4, 0.3, 2.9], "RPBE": [0.5, 0.5, 13.0, 13.1, 13.1], "log10_prefactor": 18.3}, {"step": "2 H* → H2*", "times": "4", "values": "as above"}, {"step": "H2* → H2(g)", "times": "4", "values": "as above"}, {"step": "Ir* → Ir(s)", "values": "as above"}]}, "by_thermodynamics": {"about": "Each reactant's most favourable overall reaction by itself or with the film, whatever its rate, among the calculated solids and this network's gases, by rev-vdW-DF2's free energy at 300 °C.", "Ir(EtCp)(chd)": {"reaction": "Ir(EtCp)(chd)(g) → Ir(s) + 35/4 C(s) + 17/4 CH4(g)", "electronic energy, and free energy at 200, 300 and 400 °C with each gas at 1 bar, in eV": {"rev-vdW-DF2": [-5.58, -7.75, -8.15, -8.54], "r²SCAN+rVV10": [-5.75, -7.93, -8.33, -8.71], "optB88-vdW": [-5.77, -7.94, -8.34, -8.73], "RPBE": [-4.66, -6.84, -7.24, -7.62]}, "agreement": "The functionals agree on the sign at 300 °C, where they differ by up to 1.10 eV, or 14% of its mean size."}, "O2": {"reaction": "Ir(s) + O2(g) → IrO2(s)", "electronic energy, and free energy at 200, 300 and 400 °C with each gas at 1 bar, in eV": {"rev-vdW-DF2": [-2.81, -1.81, -1.61, -1.41], "r²SCAN+rVV10": [-2.98, -1.98, -1.78, -1.58], "optB88-vdW": [-3.06, -2.06, -1.87, -1.67], "RPBE": [-1.8, -0.8, -0.61, -0.41]}, "agreement": "The functionals agree on the sign at 300 °C, where they differ by up to 1.26 eV, or 86% of its mean size."}, "NH3": {"reaction": "NH3(g) → 3/2 H2(g) + 1/2 N2(g)", "electronic energy, and free energy at 200, 300 and 400 °C with each gas at 1 bar, in eV": {"rev-vdW-DF2": [0.84, -0.01, -0.12, -0.24], "r²SCAN+rVV10": [0.99, 0.14, 0.03, -0.09], "optB88-vdW": [0.77, -0.08, -0.19, -0.31], "RPBE": [0.8, -0.05, -0.16, -0.28]}, "agreement": "The functionals disagree on the sign at 300 °C, where they differ by up to 0.22 eV, or 176% of its mean size."}}, "decomposition_in_the_gas": {"method": "Single points in Gaussian bases in our DFT code, on PBE0-D3(BJ) structures, for the single steps that a search with the learned potential OrbMol-v2 found likeliest. Saddles have transition-state theory's rates, and bonds that break without one a ceiling, from rejoining at every collision. The rates are for 10 Pa of the vapour in 100 Pa of N2, and are forward ones alone, so less is lost where the products rejoin. Surfaces, chains and routes of several steps aren't counted, and can be far faster. Against 5 measured rates of silanes' and aluminium alkyls' eliminations at high pressure, the rates were off by a mean factor of 18.1 in ωB97M-V, 19.8 in PBE0-D3(BJ) and 86.0 in r²SCAN-D4. As free-energy barriers, in ωB97M-V, 8 differences between them of over 0.2 eV (0.68 on average) were 29% off, and 100% had the right sign. So ωB97M-V missed our pass mark (tenfold, with differences under 50% off and 85% right in sign). No transition metal's rate was checked, nor the slowing at low pressure. These rates aren't in the simulation.", "Ir(EtCp)(chd)": {"fastest_at_400_°C": "Ir(EtCp)(chd) → Ir(cyclo[C(CH2)CHCHCHCH])(chd) + CH3", "doubts": ["A cyclic diene can pass its hydrogens to the metal and on to another ligand, or lose them as H2, in several steps, which the total lacks."], "log10 of a ceiling on the calculated channels' forward rate per second at 200, 300 and 400 °C": {"ωB97M-V": [-18.8, -12.1, -7.4], "PBE0-D3(BJ)": [-17.1, -10.7, -6.2], "r²SCAN-D4": [-13.6, -7.8, -3.8], "ωB97M(2)": [-19.1, -12.3, -7.6], "CCSD(T)": [-18.1, -11.6, -7.0]}}, "O2": {"fastest_at_400_°C": "O2 → 2 O", "log10 of a ceiling on the calculated channels' forward rate per second at 200, 300 and 400 °C": {"ωB97M-V": [-48.3, -38.7, -32.0], "PBE0-D3(BJ)": [-49.1, -39.4, -32.5], "r²SCAN-D4": [-51.4, -41.2, -34.1], "ωB97M(2)": [-47.9, -38.4, -31.7], "CCSD(T)": [-45.8, -36.6, -30.2]}}, "NH3": {"fastest_at_400_°C": "NH3 → NH2 + H", "log10 of a ceiling on the calculated channels' forward rate per second at 200, 300 and 400 °C": {"ωB97M-V": [-38.2, -29.6, -23.6], "PBE0-D3(BJ)": [-36.8, -28.6, -22.7], "r²SCAN-D4": [-36.3, -28.1, -22.3], "ωB97M(2)": [-38.4, -29.8, -23.8], "CCSD(T)": [-37.9, -29.4, -23.5]}}}}, "simulated_growth": {"about": "Simulated every 25 °C. Growth is the metal's atoms a nm² in the last cycle, and counts from 0.15. It's unlimited, as in chemical vapour deposition, if it's over 30 or if a dose of the precursor by itself still deposits over a quarter as much after 200 to 1,900 s of it, on the shared steps, which lack any traps or routes that this cycle's add. That deposit may then still be changing, by tenfold or more. What one reactant deposits otherwise is named at about that share, and etching is a net loss of the metal. Such rates assume an endless supply of gas. Self-limited growth needn't be saturated, since the cycle may clear the residues that stop a reactant by itself. A window is where growth is self-limited, the metal's share of the deposit is within 9 at.% of the film's, the precursor doesn't go on depositing with its residues, and no foreign solid is named. One is named only if it's favoured at the end of every dose (in unlimited growth, of the precursor's), among the elements and the incomplete set of compounds, nearly all binary, that were calculated. The face also has to hold over one atom a nm² of each of its foreign elements, even if only in whole ligands, so a solid may be favoured within a window too. Of several, the one that gains most for each of its atoms is named, though another may be more stable. All four functionals put every checked deposition from a halide, a carbonyl or RuO4 too far uphill, by about half of its enthalpy's mean size, so a lack of growth, or etching, may be false even where they agree.", "doubt": "The precursor's carbon has no sink in the model's main runs, so any that stays shuts the face, and limits the growth by assumption. A lack of deposition by the precursor alone, or a window's upper end, is therefore no sign that it's stable. In the other limit, if its carbon can also become graphite with no barrier, which may be too easy, the precursor alone first goes on depositing at 350 °C in rev-vdW-DF2. Only bare C atoms and chains become graphite, so any other fragments can jam the face, and delay that by over 100 K. IrO2 or IrO3 leaves as fast as its vapour pressure in the model allows at 325 to 650 °C in rev-vdW-DF2; 500 to 650 °C in r²SCAN+rVV10; 325 to 650 °C in optB88-vdW. That rate is an upper bound, and the pressure can be several powers of ten off, so any etching, onset or end of growth there is unsure. Up to 400 °C the film is etched as IrO3 in only some functionals (375 to 400 °C in rev-vdW-DF2; 400 °C in optB88-vdW; 50 to 400 °C in RPBE), so that may be their error. At 50 °C that gas's vapour pressure is about 1e-21 Pa in rev-vdW-DF2, 1e-30 Pa in r²SCAN+rVV10, 1e-22 Pa in optB88-vdW and 1e2 Pa in RPBE. Whether rev-vdW-DF2 has a window rests on which adsorbates are assumed to crowd each other.", "rev-vdW-DF2": {"outcomes": {"50 to 125 °C": "no growth of Ir, with solid C favoured", "150 °C": "no growth of Ir, with solid IrO2 favoured", "175 °C": "no growth of Ir, with solid C favoured", "200 °C": "no growth of Ir, with solid IrO2 favoured", "225 °C": "no growth of Ir, with solid C favoured", "250 °C": "no growth of Ir", "275 to 350 °C": "self-limited growth", "375 to 650 °C": "etching"}, "°C": [100, 150, 200, 250, 300, 350, 400], "Ir in a cycle": [0, 0, 0, 0.024, 1.4, 0.97, -5.4], "Ir from the precursor alone, with no sink for its carbon": [0, 0, 0, 0, 0, 0, 0], "Ir from the precursor alone, if its residues can form solids, and its carbon graphite, with no barrier": [0, 0, 0, 0, 0, 0.45, 3.6], "C left in broken ligands by its first dose": [16, 17, 17, 16, 17, 17, 17], "at_250_°C_where_the_cycles_give_no_growth": {"left_on_each_nm2": {"N*": 5.9, "CCHCHC*": 4.2, "CCHCHC(C)CHC*": 0.06}, "most_limiting_step": "CCHCHC* → CHCHC* + C*, in the dose and purge of O2. Its barrier on the bare face is 1.65 eV. Made ten times faster both ways, it raises the growth a few cycles later from 0.024 to 0.18, the most of 60 tried that pile up no residue. Over the last 20 of 200 more cycles the mean growth is 0.17 with that haste, and 0.024 without."}}, "r²SCAN+rVV10": {"outcomes": {"50 °C": "no growth of Ir, with solid IrO2 favoured", "75 to 275 °C": "no growth of Ir, with solid C favoured", "300 °C": "self-limited growth, with solid C favoured", "325 to 550 °C": "self-limited growth", "575 to 650 °C": "etching"}, "°C": [100, 150, 200, 250, 300, 350, 400], "Ir in a cycle": [0, 0, 0, 0, 0.29, 1.5, 1.5], "Ir from the precursor alone, with no sink for its carbon": [0, 0, 0, 0, 0, 0, 0], "Ir from the precursor alone, if its residues can form solids, and its carbon graphite, with no barrier": [0, 0, 0, 0, 0, 0, 2.2], "C left in broken ligands by its first dose": [17, 17, 18, 17, 17, 18, 18], "at_275_°C_where_the_cycles_give_no_growth": {"left_on_each_nm2": {"N*": 6.6, "CCHCHC*": 4.0, "CCHCHC(C)CHC*": 0.23}, "most_limiting_step": "None was found within a few cycles, but making CHCHCHC* → CHCHC* + CH* ten times faster both ways helps later. Over the last 20 of 200 more cycles the mean growth is 0.00011 with that haste, and 1.9e-05 without. No other step was followed so long."}}, "optB88-vdW": {"outcomes": {"50 °C": "no growth of Ir, with solid IrO2 favoured", "75 to 100 °C": "no growth of Ir, with solid C favoured", "125 to 225 °C": "no growth of Ir, with solid IrO2 favoured", "250 °C": "no growth of Ir, with solid C favoured", "275 °C": "self-limited growth, with solid C favoured", "300 to 375 °C": "self-limited growth", "400 to 650 °C": "etching"}, "°C": [100, 150, 200, 250, 300, 350, 400], "Ir in a cycle": [0, 0, 0, 0, 1.4, 1.6, -0.29], "Ir from the precursor alone, with no sink for its carbon": [0.018, 0, 0, 0, 0, 0, 0], "Ir from the precursor alone, if its residues can form solids, and its carbon graphite, with no barrier": [0.018, 0, 0, 0, 0, 0.87, 4.6], "C left in broken ligands by its first dose": [10, 15, 17, 17, 18, 18, 18], "at_250_°C_where_the_cycles_give_no_growth": {"left_on_each_nm2": {"N*": 5.8, "CCHCHC*": 3.6, "CCHCHC(C)CHC*": 0.41}, "most_limiting_step": "The face is still slowly filling with C, of which the doses remove less than they bring."}}, "RPBE": {"outcomes": {"50 to 650 °C": "etching"}, "°C": [100, 150, 200, 250, 300, 350, 400], "Ir in a cycle": [-39, -190, -310, -1100, -4100, -12000, -41000], "Ir from the precursor alone, with no sink for its carbon": [0, 0, 0, 0, 0, 0, 0], "Ir from the precursor alone, if its residues can form solids, and its carbon graphite, with no barrier": [0, 0, 0, 0, 0, 0, 0], "still_changing_in_the_last_cycle": "150 to 200 °C", "C left in broken ligands by its first dose": [0, 0, 0, 0, 0, 0, 0]}, "rev-vdW-DF2, if every adsorbate crowds every other": {"50 °C": "no growth of Ir, with solid IrO2 favoured", "75 to 325 °C": "no growth of Ir, with solid C favoured", "350 °C": "etching, with solid C favoured", "375 to 400 °C": "etching", "425 to 475 °C": "etching, with solid C favoured", "500 to 650 °C": "etching"}}, "one_simulated_cycle": {"about": "Cycle 3 of rev-vdW-DF2's simulation at 325 °C, on each nm². Only the largest amounts are given.", "doses": [{"dose": "Ir(EtCp)(chd)", "gases_given_off_less_taken_up": {"H2(g)": 7.4, "Ir(EtCp)(chd)(g)": -1.5, "HCN(g)": 0.62, "C6H6(g)": 0.24, "N2(g)": 0.02}, "left_after_its_purge": {"N*": 4.6, "CCHCHC(C)CHC*": 1.4, "CCHCHCHC*": 1.3, "CCHCHC*": 0.29, "CN*": 0.26, "C*": 0.083}}, {"dose": "O2", "gases_given_off_less_taken_up": {"O2(g)": -24, "CO2(g)": 17, "H2O(g)": 4.2, "NO(g)": 1.9, "N2(g)": 1.2, "IrO3(g)": 0.12, "H2(g)": 0.06}, "left_after_its_purge": {"O*": 8.6, "CN*": 0.54}}, {"dose": "NH3", "gases_given_off_less_taken_up": {"NH3(g)": -8.6, "H2O(g)": 8.6, "H2(g)": 4.1, "N2(g)": 1.5, "HCN(g)": 0.56, "NO(g)": 0.061}, "left_after_its_purge": {"N*": 5.5}}]}, "simulated_window_up_to_400_°C": {"rev-vdW-DF2": "275 to 350 °C", "r²SCAN+rVV10": "325 to 400 °C", "optB88-vdW": "300 to 375 °C", "RPBE": "none", "agreement": "The functionals disagree on whether there is one.", "rev-vdW-DF2, if every adsorbate crowds every other": "none", "rev-vdW-DF2, if the steps whose tops weren't found have no barrier": "275 to 350 °C", "what the precursor's own deposition leaves of each window if its carbon can also become graphite with no barrier": {"rev-vdW-DF2": "275 to 325 °C", "r²SCAN+rVV10": "325 to 375 °C", "optB88-vdW": "300 to 325 °C"}, "caveat": "Within rev-vdW-DF2's window, a long dose of the precursor by itself favours solid C. It might go on decomposing on that solid, which the model can't show, so a real window may end far lower.", "solids_within_a_cycle": "At 325 °C rev-vdW-DF2 favours solid C after Ir(EtCp)(chd), by 0.65 eV an atom; and IrO2 after O2, by 0.40 eV an atom. The model keeps such atoms on top, for another dose to remove, so a real film may be less pure, or that solid.", "self-limited growth, without the window's other conditions": {"rev-vdW-DF2": "275 to 350 °C", "r²SCAN+rVV10": "300 to 400 °C", "optB88-vdW": "275 to 375 °C", "RPBE": "none"}}}